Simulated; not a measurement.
{"formula": "Sr3Ca4Sn4", "space_group": "Immm", "property": "refractive index and optical absorption", "method": {"name": "r²SCAN by independent particles, moved to HSE06's gap, without excitons, local fields, phonons or spin–orbit coupling", "program": "dft", "known_error": "In our tests on 54 crystals with direct gaps over 1.2 eV, it missed the refractive index measured below the gap by 3% on average, while Abbe numbers were about a quarter too high, and absorption near the edge was often only half the measured."}, "notes": ["Coordinates of k are in the reciprocal axes of the conventional cell."], "caution": "The crystal's structure or ground state is in some doubt; see the notes after the results.", "values": {"refractive_index_at_long_wavelengths": 3.75, "electronic_permittivity": 14.1, "refractive_index_at_589_nm": 4.39, "refractive_index_at_589_nm_by_polarisation": {"along a": 3.67, "along b": 5.07, "along c": 4.51}, "birefringence_at_long_wavelengths": 0.499, "birefringence_at_589_nm": 1.399, "abbe_number": null, "onset_of_direct_absorption_at_1_per_μm_eV": 0.55, "onset_above_band_gap_eV": 0.23, "onset_of_direct_absorption_at_10_per_μm_eV": 1.29, "direct_absorption_at_589_nm_per_μm": 55, "efficiency_of_an_ideal_solar_cell_0.5_μm_thick_by_direct_absorption_percent": 4.5}, "structure": {"cell": {"a": 5.211, "b": 8.359, "c": 17.514}, "sites": [["Sr", "2a", 0, 0, 0], ["Sr", "4j", 0.5, 0, 0.3931], ["Ca", "8l", 0, 0.2907, 0.3261], ["Sn", "4h", 0, 0.1827, 0.5], ["Sn", "4i", 0, 0, 0.2103]], "relaxed_in": "r²SCAN", "starting_structure": "a calculated one from the Alexandria database"}, "ground_state": {"method": "r²SCAN", "program": "dft", "energy_above_hull_meV_per_atom": 64, "magnetic_order": "none"}, "notes_on_the_results": {"notes": ["Every transition is moved up by 0.11 eV, which makes the least direct gap 0.31 eV, as in HSE06. That is also its band gap.", "The transition across r²SCAN's least direct gap, at the zone-boundary point k = (0, 0.5, 0.5), is forbidden or nearly so: its Kane energy 2|p|²/m is under 0.01 eV. The first transition at that point whose mean Kane energy is 1 eV or more lies 1.21 eV higher.", "Some polarisation reaches 1 per μm at 0.52 eV, and at 1.11 eV all of them do, a spread of 0.59 eV. By axis, it is first reached at 1.08 eV along a, 0.52 eV along b and 0.55 eV along c. In between, the strongest absorption falls back to 1.1 per μm, at 0.82 eV.", "Up to 7 eV, the mean ε₂, smoothed by 0.1 eV, has peaks of 1.0 at 0.6 eV and 21 at 2.1 eV.", "Light of 589 nm lies above the direct gap, so the index there is the real part of a complex one, which we haven't tested and which can change fast with the wavelength. The mean index doesn't rise from 656 nm to 486, where it is 4.77 and 3.51, so it has no Abbe number.", "Sunlight (AM1.5G) offers 68.8 mA/cm² above the band gap of 0.31 eV, of which a film 500 nm thick on a mirror, with no reflection at its front, absorbs 57.3. With only the radiative loss of a perfect absorber with that gap, a film's efficiency would be 4.5%.", "The onsets share the error of HSE06's gap. In our tests on 27 semiconductors to which it gave under 1 eV, HSE06 missed the measured gap by 0.2 eV on average.", "The remaining notes are on the crystal's structure and ground state.", "In r²SCAN, a gap as narrow as this crystal's is often half the real one, or less."]}, "run_times": {"this_property": ["HSE06 single point with band energies, 7 runs (11 atoms, 48 k-points): from 19 s to 60 s (both of those: bands at 11 k-points) on 16 vCPUs, summing to 4.8 min.", "r²SCAN single point with independent-particle optics (11 atoms, 96 k-points, 48-point k-mesh for the optics, 164 bands, k·p interpolation between the k-points): 3.3 min on 4 vCPUs (Intel Xeon).", "r²SCAN single point with independent-particle optics (11 atoms, 96 k-points, 1 k-point for the optics, 51 empty bands): 59 s on 4 vCPUs (Intel Xeon).", "Together these used 94 vCPU-minutes."]}}